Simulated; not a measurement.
{"formula": "Er2Ni2Sn", "space_group": "P4/mbm", "property": "Mössbauer parameters", "of": {"nucleus": "119Sn"}, "method": {"name": "r²SCAN", "program": "our DFT code", "known_error": "In our tests its isomer shifts missed 27 measured ones by 0.12 mm/s on average, and its splittings were typically a quarter off, and too large for tin(II)."}, "notes": ["The parameters are for atoms at rest. Velocities are for the γ ray of 23.87 keV. The splitting has the sign of eQVzz, for the excited level's tabulated quadrupole moment Q of −132 mb (Stone, IAEA, INDC(NDS)-0833, 2021).", "The isomer shift is against CaSnO₃ or SnO₂, from the density at the nucleus by a straight line that is fitted to the measured shifts of 27 sites. How well it ranks similar crystals hasn't been tested. Any hyperfine field from the 4f moments of Er is left out.", "Spin–orbit coupling is left out, which can move the gradients at and beside Sn. In our tests it moved some heavy elements' by next to nothing, and Bi's in Bi₂Se₃ by over half.", "The remaining notes are on the crystal's structure and ground state.", "A real form can lie above another if it is made at high pressure or temperature. DFT can also misrank two forms, as r²SCAN puts rutile above anatase, and hcp Co above bcc.", "Er is calculated as trivalent, with its 4f electrons held in the core, so their moment and levels are left out. Its PAW file is pslibrary's, regenerated with an added f projector that was set by agreement with VASP.", "The ground state's values with spin–orbit coupling are our DFT code's without it, plus the changes that VASP finds in r²SCAN, since our DFT code can't add it with our PAW files that hold 4f electrons in the core."], "structure": {"cell": {"a": 7.263, "c": 3.601}, "sites": [["Er", "4g", 0.1734, 0.6734, 0], ["Ni", "4h", 0.3796, 0.8796, 0.5], ["Sn", "2b", 0, 0, 0.5]], "relaxed_in": "r²SCAN", "starting_structure": "a calculated one from the Materials Project"}, "values": {"sites": {"Sn": {"isomer_shift_mm_per_s": 1.71, "quadrupole_splitting_mm_per_s": -0.86, "Vzz_1e21_V_per_m2": 10.4, "asymmetry": 0, "Vzz_axis": "along c"}}}, "ground_state": {"method": "r²SCAN", "program": "our DFT code", "energy_above_hull_meV_per_atom": 18, "magnetic_order_without_4f_moments": "none"}, "notes_on_the_results": {"notes": ["By Löwdin's projections, Sn's valence shell holds 1.34 s and 3.08 p electrons, of which the p orbital along the axis of Vzz holds 0.92 electrons, and the two across it 1.08 each on average. These counts move charge from anions to cations, so they compare only between sites with like neighbours, and to about 0.03 electron. In our tests an imbalance of under 0.2 electron followed the gradient poorly. In a few test crystals an s electron was worth about +3.6 mm/s of shift, and a p electron −0.4.", "The remaining notes are on the crystal's structure and ground state.", "The crystal lies 18 meV per atom above another structure of this formula, one from OQMD in space group Cmmm."]}, "run_times": {"this_property": ["Our DFT code, r²SCAN single point with electric field gradients (10 atoms, 2,106 k-points): 23 s on 16 vCPUs (AMD EPYC).", "Our DFT code, r²SCAN single point with electric field gradients (10 atoms, 980 k-points): 38 s on 4 vCPUs (AMD EPYC).", "Our DFT code, r²SCAN single point (10 atoms, 448 k-points): 32 s on 4 vCPUs (AMD EPYC).", "Together these used 11 vCPU-minutes."]}}